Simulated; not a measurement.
{"formula": "ScFe2Si2", "space_group": "Pbcm", "property": "band gap", "method": {"name": "HSE06, without phonons or spin–orbit coupling", "program": "dft", "known_error": "In our tests on 44 magnetic insulators of 3d metals, HSE06 missed the measured gap, mostly an edge of absorption, by 0.7 eV on average, and was usually too wide."}, "notes": ["HSE06's band edges were sought on its k-mesh, at points where the ground state's bands lie at or near their edges, and where its own levels pointed to a narrower gap. So a place that symmetry doesn't fix is usually taken from those bands, and is only rough.", "HSE06 can open a false gap in a magnetic chalcogenide, pnictide or intermetallic compound of V, Cr, Fe, Co or Ni that is really a metal, or make a real gap far too wide: in one of our tests three times the measured one.", "Coordinates of k are in the reciprocal axes of the conventional cell.", "The remaining notes are on the crystal's structure and ground state.", "r²SCAN can choose the wrong magnetic order, or give one to a crystal that really has none."], "caution": "Some of these results are doubtful; see the notes after them.", "structure": {"cell": {"a": 7.457, "b": 7.073, "c": 4.99}, "sites": [["Sc", "4d", 0.2458, 0.0954, 0.25], ["Fe", "4c", 0.6154, 0.25, 0], ["Fe", "4d", 0.114, 0.4883, 0.25], ["Si", "4c", 0.9501, 0.25, 0], ["Si", "4d", 0.4148, 0.4498, 0.25]], "relaxed_in": "r²SCAN", "starting_structure": "a measured one from the Crystallography Open Database"}, "values": {"band_gap_eV": 0.13, "gap_type": "indirect", "valence_top_at": "zone-boundary point k = (0.5, 0.5, 0)", "conduction_bottom_at": "near k = (0.5, 0, 0.39)", "least_direct_gap_eV": 0.37, "least_direct_gap_at": "zone-boundary point k = (0.5, 0.5, 0)"}, "ground_state": {"method": "r²SCAN", "program": "dft", "energy_above_hull_meV_per_atom": 0, "band_gap_eV": 0.23, "magnetic_order": "antiferromagnetic"}, "notes_on_the_results": {"notes": ["The moments change markedly in HSE06: one on Fe is 1.90 μB, against 1.01 μB in r²SCAN.", "The remaining notes are on the crystal's structure and ground state.", "Calculated moments can open a gap as narrow as this crystal's in one that is really a metal, as r²SCAN's do in TaSe₂, though a real gap may also be wider."]}, "run_times": {"this_property": ["HSE06 single point with band energies, 3 runs (20 atoms, 45 k-points, spin-polarised): from 2.1 min (bands at 7 k-points) to 3.0 min (bands at 6 k-points) on 16 vCPUs, summing to 7.4 min.", "HSE06 single point (20 atoms, 45 k-points, spin-polarised): 3.2 min on 16 vCPUs (AMD EPYC).", "Together these used 2.8 vCPU-hours."]}}